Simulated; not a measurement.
{"material": "HfRu on AlGaN₂(10-10)", "family": "contacts to nitride semiconductors", "design": {"semiconductor": "AlGaN2", "face": "(10-10)", "contact": "HfRu"}, "name": "HfRu on AlGaN₂(10-10)", "semiconductor": "AlGaN2", "semiconductor_face": "(10-10)", "contact": "HfRu", "contact_structure": "relaxed from COD 1538250", "contact_space_group": "Pm-3m", "spin": "none, so any magnetic order is left out", "terminating_element": null, "segregated_element": null, "method": "Periodic cells of alternating semiconductor and contact, each with two interfaces and its own orientation of the contact, which takes the strain. The learned potential PET-MAD chose each cell's endings and arrangement. Our DFT code then relaxed all but the semiconductor's middle in r²SCAN (PAW, 480 eV). A barrier joins r²SCAN's Fermi level to the bulk's HSE06 band edges through the electrostatic potential in that middle, with spin–orbit coupling in the valence edge. It is the named face's, and the interface energy is the mean of that face's and the opposite one's. The interface energy is against the bulk semiconductor and the strained contact, whose strain energy is the learned potential's, at the chemical potentials given, which are in the middle of any range that is left free, and against the pure element for any added atoms. That with no reservoir has each cell at the potentials that favour it least, of those that the two crystals allow with the difference between the two mixed elements held as given. A relaxation has settled once its forces are under 0.12 eV/Å and the next step promises under 0.03 eV, or once they are under 0.35 eV/Å and two steps have gained under 0.03 eV.", "check_against_measurements": {"summary": "This method failed its comparison with measurements on such contacts. Against published electron barriers of 13 contacts on GaN and AlN, it was 1.16 eV off (root mean square), though studies of n-type and p-type layers differ by more than that among themselves. Within one study, the difference between two contacts was 1.00 eV off, which is worse than the 0.42 eV of predicting none. AlGaN₂, BN, most compounds and interface energies are unchecked. That comparison came before the search was made to favour stoichiometric faces, and a rerun of most of its cases was still worse than predicting none. The calculated gaps of GaN and AlN are 3.15 and 5.61 eV, against a measured 3.43 (Liu et al., MRS Proceedings) and 6.02 (Physical Review B 82, 075208, 2010). So these values are this method's, and aren't known to be a real contact's.", "properties": {}}, "notes": ["with one cell, the barrier is that of the arrangement found, and another search could give a different one", "this face is nonpolar, but the ordered crystal's two sides differ, so the barrier is one side's, and is rough, as the potential's slope in the semiconductor's middle is followed in a straight line to the face", "every interface is clean and at 0 K; the search lets the outer 3 to 4 Å of each crystal mix, which for a reactive metal can take up most or all of the contact, as that may be only 11 Å thick", "the search is short and can miss the lowest arrangement, and the barriers have no image lowering or band bending", "the k-mesh is shifted to leave out the zone's centre, so states at a band's very edge aren't sampled; a negative barrier means that the Fermi level lies in the band, and its size is rough", "VASP supplied the band edges' small steps from the k-mesh to the true extrema, and the spin–orbit shift", "the two mixed elements' chemical potentials differ as the energies of formation of AlN and GaN do, or as nearly as the contact allows", "in choosing the cells, any more or less N than a stoichiometric face has was priced at whichever end of the semiconductor's range of chemical potentials favours it least", "AlGaN₂ is an ordered crystal, which stands for the alloy with equal parts"], "electron_barrier_eV": 0.85, "hole_barrier_eV": 3.33, "hse06_band_gap_eV": 4.18, "interface_energy_J_per_m2": 1.24, "interface_energy_with_no_reservoir_J_per_m2": 1.86, "values_are": "means over the cells", "cells_without_a_result": 0, "barrier_standard_error_eV": 0.27, "barrier_standard_error_is": "from the 0.27 eV by which such a contact's cells usually scatter", "chemical_potentials_against_the_elements_eV": {"Al": -2.6, "Ga": -0.65, "N": -0.65, "Hf": -0.86, "Ru": -0.86}, "cells": [{"contact_face": "(100)", "contact_strains_percent": [5.2, -2.6], "area_angstrom2": 64.1, "formula": "Al32Ga35Hf29N68Ru24", "electron_barrier_eV": 0.85, "hole_barrier_eV": 3.33, "interface_energy_J_per_m2": 1.24, "rough_electron_barrier_at_the_opposite_face_eV": 2.01, "k_mesh": [4, 4, 1], "largest_force_eV_per_angstrom": 0.071, "relaxation_settled": true, "thickest_mixed_layer_angstrom": 0.6, "contact_atoms": 53, "contact_atoms_over_3.6_angstrom_from_the_semiconductors": 29, "structure_from_the_learned_potential": {"lattice_angstrom": [[6.291, 0.0, 0.0], [0.0, 10.195, 0.0], [-3.142, 4.711, 37.822]], "species": ["Hf", "Hf", "Hf", "Hf", "Hf", "Hf", "Ru", "Ru", "Ru", "Ru", "Ru", "Ru", "Hf", "Ga", "Hf", "Hf", "Hf", "Hf", "Ga", "Ga", "N", "N", "N", "N", "Ga", "Ga", "Al", "Al", "N", "N", "N", "N", "Al", "Al", "N", "N", "N", "Ga", "N", "Ga", "Ga", "Ga", "Al", "N", "Al", "N", "Al", "N", "Al", "N", "Ga", "N", "Ga", "N", "Ga", "N", "Ga", "N", "Al", "N", "Al", "N", "Al", "N", "Al", "N", "Ga", "N", "Ga", "N", "Ga", "N", "Ga", "N", "Al", "N", "Al", "N", "Al", "N", "Al", "N", "Ga", "N", "Ga", "N", "Ga", "N", "Ga", "N", "Al", "N", "Al", "N", "Al", "N", "Al", "N", "Ga", "N", "Ga", "N", "Ga", "N", "Ga", "N", "Al", "N", "Al", "N", "Al", "N", "Al", "N", "Ga", "N", "Ga", "N", "Ga", "N", "Ga", "N", "Al", "Al", "Al", "Al", "N", "N", "N", "N", "N", "N", "N", "N", "Ga", "Ga", "Ga", "Ga", "Al", "Al", "Al", "Al", "N", "N", "N", "N", "N", "N", "N", "N", "Ga", "Ga", "Hf", "Hf", "Hf", "Hf", "Hf", "Hf", "Ru", "Ru", "Ru", "Ru", "Ru", "Ru", "Hf", "Hf", "Hf", "Hf", "Hf", "Hf", "Ru", "Ru", "Ru", "Ru", "Ru", "Ru", "Hf", "Hf", "Hf", "Hf", "Hf", "Hf", "Ru", "Ru", "Ru", "Ru", "Ru", "Ru"], "cartesian_positions_angstrom": [[6.291, 8.133, -15.518], [3.145, 8.126, -15.393], [6.29, 1.389, -15.181], [6.289, 4.676, -15.16], [3.144, 4.688, -15.149], [3.145, 1.385, -15.155], [4.708, 9.803, -13.847], [1.578, 9.805, -13.847], [1.561, 6.439, -13.804], [4.723, 6.44, -13.801], [4.712, 3.058, -13.434], [1.569, 3.061, -13.436], [0.003, 8.184, -12.551], [3.145, 8.093, -12.434], [-0.0, 1.142, -11.837], [3.146, 0.78, -11.795], [3.146, 5.122, -11.78], [0.001, 4.975, -11.753], [1.762, 2.861, -10.492], [4.529, 2.863, -10.493], [1.546, 0.791, -10.448], [4.746, 0.79, -10.448], [1.583, 5.474, -10.385], [4.705, 5.471, -10.384], [1.434, 7.492, -10.387], [4.864, 7.487, -10.387], [1.57, 10.239, -8.69], [4.722, 10.238, -8.69], [4.707, 8.316, -8.655], [1.584, 8.317, -8.655], [4.714, 3.21, -8.596], [1.575, 3.21, -8.595], [1.577, 5.081, -8.549], [4.715, 5.081, -8.548], [3.146, 0.566, -7.75], [-0.0, 0.56, -7.746], [0.0, 5.701, -7.697], [6.29, 2.515, -7.736], [3.145, 5.697, -7.69], [3.146, 7.66, -7.715], [6.291, 7.667, -7.704], [3.145, 2.519, -7.701], [3.146, 0.01, -5.907], [3.145, 8.313, -5.91], [3.146, 5.106, -5.879], [3.145, 3.21, -5.905], [0.001, 0.015, -5.905], [-0.0, 8.317, -5.906], [0.001, 5.1, -5.882], [-0.0, 3.203, -5.921], [1.573, 7.647, -4.994], [1.573, 5.681, -4.994], [1.573, 2.55, -4.994], [1.573, 0.584, -4.994], [4.718, 7.647, -4.994], [4.718, 5.681, -4.994], [4.718, 2.55, -4.994], [4.718, 0.584, -4.994], [4.718, 0.012, -3.178], [4.718, 8.314, -3.178], [4.718, 5.109, -3.178], [4.718, 3.217, -3.178], [1.573, 0.012, -3.178], [1.573, 8.314, -3.178], [1.573, 5.109, -3.178], [1.573, 3.217, -3.178], [3.145, 7.647, -2.27], [3.145, 5.681, -2.27], [3.145, 2.55, -2.27], [3.145, 0.584, -2.27], [0.0, 7.647, -2.27], [0.0, 5.681, -2.27], [0.0, 2.55, -2.27], [0.0, 0.584, -2.27], [0.0, 0.012, -0.454], [0.0, 8.314, -0.454], [0.0, 5.109, -0.454], [0.0, 3.217, -0.454], [3.145, 0.012, -0.454], [3.145, 8.314, -0.454], [3.145, 5.109, -0.454], [3.145, 3.217, -0.454], [4.718, 7.647, 0.454], [4.718, 5.681, 0.454], [4.718, 2.55, 0.454], [4.718, 0.584, 0.454], [1.573, 7.647, 0.454], [1.573, 5.681, 0.454], [1.573, 2.55, 0.454], [1.573, 0.584, 0.454], [1.573, 0.012, 2.27], [1.573, 8.314, 2.27], [1.573, 5.109, 2.27], [1.573, 3.217, 2.27], [4.718, 0.012, 2.27], [4.718, 8.314, 2.27], [4.718, 5.109, 2.27], [4.718, 3.217, 2.27], [0.0, 7.647, 3.178], [0.0, 5.681, 3.178], [0.0, 2.55, 3.178], [0.0, 0.584, 3.178], [3.145, 7.647, 3.178], [3.145, 5.681, 3.178], [3.145, 2.55, 3.178], [3.145, 0.584, 3.178], [3.145, 0.012, 4.994], [3.145, 8.314, 4.994], [3.145, 5.109, 4.994], [3.145, 3.217, 4.994], [0.0, 0.012, 4.994], [0.0, 8.314, 4.994], [0.0, 5.109, 4.994], [0.0, 3.217, 4.994], [1.573, 7.65, 5.892], [1.572, 5.683, 5.907], [1.573, 2.559, 5.904], [1.572, 0.596, 5.89], [4.718, 7.65, 5.892], [4.718, 5.683, 5.907], [4.718, 2.559, 5.904], [4.718, 0.596, 5.89], [4.718, 10.203, 7.651], [1.573, 10.204, 7.651], [4.718, 5.105, 7.682], [1.573, 5.105, 7.682], [1.573, 8.311, 7.751], [4.719, 8.311, 7.751], [1.572, 3.216, 7.795], [4.718, 3.216, 7.795], [6.29, 0.609, 8.54], [3.145, 0.609, 8.539], [3.145, 5.668, 8.594], [6.29, 5.668, 8.594], [6.292, 7.64, 8.646], [3.146, 7.64, 8.646], [6.291, 2.554, 8.692], [3.145, 2.554, 8.692], [6.291, 10.215, 10.263], [3.146, 10.215, 10.263], [3.145, 5.054, 10.332], [6.29, 5.054, 10.332], [3.15, 8.338, 10.508], [0.005, 8.338, 10.508], [6.292, 3.159, 10.685], [3.146, 3.16, 10.686], [1.572, 5.68, 11.272], [4.718, 5.68, 11.272], [4.717, 0.5, 11.28], [1.572, 0.5, 11.28], [1.579, 7.72, 11.506], [4.724, 7.72, 11.506], [1.576, 2.561, 11.993], [4.722, 2.561, 11.994], [0.016, 9.85, 12.974], [3.162, 9.851, 12.974], [0.022, 5.75, 13.048], [3.167, 5.749, 13.047], [1.578, 7.78, 14.313], [4.724, 7.78, 14.313], [1.587, 4.264, 14.529], [4.735, 4.264, 14.529], [4.735, 0.979, 14.591], [1.588, 0.979, 14.591], [3.162, 2.649, 16.018], [0.017, 2.649, 16.032], [3.156, 9.439, 16.11], [0.011, 9.439, 16.113], [0.008, 6.05, 16.113], [3.154, 6.05, 16.109], [4.728, 4.368, 17.693], [4.727, 0.928, 17.722], [4.726, 7.739, 17.693], [1.58, 4.368, 17.693], [1.58, 0.928, 17.722], [1.58, 7.739, 17.692], [3.152, 2.644, 19.233], [3.153, 9.447, 19.355], [3.152, 6.042, 19.345], [0.007, 2.644, 19.272], [0.007, 9.446, 19.362], [0.007, 6.043, 19.356], [4.726, 4.391, 20.864], [4.724, 0.902, 20.889], [4.728, 7.742, 20.98], [1.574, 4.392, 20.864], [1.573, 0.901, 20.89], [1.571, 7.742, 20.98]]}, "structure_relaxed_in_r2scan": {"lattice_angstrom": [[6.291, 0.0, 0.0], [0.0, 10.195, 0.0], [-3.129, 4.691, 37.723]], "species": ["Hf", "Hf", "Hf", "Hf", "Hf", "Hf", "Ru", "Ru", "Ru", "Ru", "Ru", "Ru", "Hf", "Ga", "Hf", "Hf", "Hf", "Hf", "Ga", "Ga", "N", "N", "N", "N", "Ga", "Ga", "Al", "Al", "N", "N", "N", "N", "Al", "Al", "N", "N", "N", "Ga", "N", "Ga", "Ga", "Ga", "Al", "N", "Al", "N", "Al", "N", "Al", "N", "Ga", "N", "Ga", "N", "Ga", "N", "Ga", "N", "Al", "N", "Al", "N", "Al", "N", "Al", "N", "Ga", "N", "Ga", "N", "Ga", "N", "Ga", "N", "Al", "N", "Al", "N", "Al", "N", "Al", "N", "Ga", "N", "Ga", "N", "Ga", "N", "Ga", "N", "Al", "N", "Al", "N", "Al", "N", "Al", "N", "Ga", "N", "Ga", "N", "Ga", "N", "Ga", "N", "Al", "N", "Al", "N", "Al", "N", "Al", "N", "Ga", "N", "Ga", "N", "Ga", "N", "Ga", "N", "Al", "Al", "Al", "Al", "N", "N", "N", "N", "N", "N", "N", "N", "Ga", "Ga", "Ga", "Ga", "Al", "Al", "Al", "Al", "N", "N", "N", "N", "N", "N", "N", "N", "Ga", "Ga", "Hf", "Hf", "Hf", "Hf", "Hf", "Hf", "Ru", "Ru", "Ru", "Ru", "Ru", "Ru", "Hf", "Hf", "Hf", "Hf", "Hf", "Hf", "Ru", "Ru", "Ru", "Ru", "Ru", "Ru", "Hf", "Hf", "Hf", "Hf", "Hf", "Hf", "Ru", "Ru", "Ru", "Ru", "Ru", "Ru"], "cartesian_positions_angstrom": [[6.291, 8.166, -15.464], [3.145, 8.14, -15.272], [6.291, 1.419, -15.146], [6.291, 4.709, -15.108], [3.145, 4.72, -15.092], [3.145, 1.428, -15.098], [4.706, 9.851, -13.815], [1.584, 9.851, -13.815], [1.567, 6.465, -13.746], [4.724, 6.465, -13.746], [4.719, 3.09, -13.427], [1.571, 3.09, -13.427], [0.0, 8.207, -12.521], [3.146, 8.117, -12.327], [-0.0, 1.143, -11.834], [3.145, 0.792, -11.808], [3.145, 5.106, -11.748], [-0.0, 5.028, -11.72], [1.823, 2.865, -10.483], [4.467, 2.865, -10.483], [1.541, 0.816, -10.441], [4.75, 0.816, -10.441], [1.573, 5.484, -10.356], [4.717, 5.484, -10.356], [1.491, 7.482, -10.419], [4.8, 7.482, -10.419], [1.567, 10.234, -8.705], [4.723, 10.234, -8.705], [4.712, 8.315, -8.654], [1.579, 8.315, -8.654], [4.718, 3.218, -8.578], [1.573, 3.218, -8.578], [1.573, 5.085, -8.542], [4.718, 5.085, -8.542], [3.145, 0.567, -7.743], [-0.0, 0.563, -7.737], [-0.0, 5.708, -7.679], [6.291, 2.514, -7.744], [3.145, 5.705, -7.678], [3.145, 7.666, -7.729], [6.291, 7.672, -7.725], [3.145, 2.519, -7.707], [3.145, 0.008, -5.922], [3.145, 8.311, -5.896], [3.145, 5.108, -5.89], [3.145, 3.211, -5.89], [-0.0, 0.011, -5.919], [-0.0, 8.314, -5.896], [-0.0, 5.102, -5.892], [-0.0, 3.204, -5.905], [1.573, 7.647, -4.994], [1.573, 5.681, -4.994], [1.573, 2.55, -4.994], [1.573, 0.584, -4.994], [4.718, 7.647, -4.994], [4.718, 5.681, -4.994], [4.718, 2.55, -4.994], [4.718, 0.584, -4.994], [4.718, 0.012, -3.178], [4.718, 8.314, -3.178], [4.718, 5.109, -3.178], [4.718, 3.217, -3.178], [1.573, 0.012, -3.178], [1.573, 8.314, -3.178], [1.573, 5.109, -3.178], [1.573, 3.217, -3.178], [3.145, 7.647, -2.27], [3.145, 5.681, -2.27], [3.145, 2.55, -2.27], [3.145, 0.584, -2.27], [0.0, 7.647, -2.27], [0.0, 5.681, -2.27], [0.0, 2.55, -2.27], [0.0, 0.584, -2.27], [0.0, 0.012, -0.454], [0.0, 8.314, -0.454], [0.0, 5.109, -0.454], [0.0, 3.217, -0.454], [3.145, 0.012, -0.454], [3.145, 8.314, -0.454], [3.145, 5.109, -0.454], [3.145, 3.217, -0.454], [4.718, 7.647, 0.454], [4.718, 5.681, 0.454], [4.718, 2.55, 0.454], [4.718, 0.584, 0.454], [1.573, 7.647, 0.454], [1.573, 5.681, 0.454], [1.573, 2.55, 0.454], [1.573, 0.584, 0.454], [1.573, 0.012, 2.27], [1.573, 8.314, 2.27], [1.573, 5.109, 2.27], [1.573, 3.217, 2.27], [4.718, 0.012, 2.27], [4.718, 8.314, 2.27], [4.718, 5.109, 2.27], [4.718, 3.217, 2.27], [0.0, 7.647, 3.178], [0.0, 5.681, 3.178], [0.0, 2.55, 3.178], [0.0, 0.584, 3.178], [3.145, 7.647, 3.178], [3.145, 5.681, 3.178], [3.145, 2.55, 3.178], [3.145, 0.584, 3.178], [3.145, 0.012, 4.994], [3.145, 8.314, 4.994], [3.145, 5.109, 4.994], [3.145, 3.217, 4.994], [0.0, 0.012, 4.994], [0.0, 8.314, 4.994], [0.0, 5.109, 4.994], [0.0, 3.217, 4.994], [1.573, 7.651, 5.908], [1.572, 5.688, 5.891], [1.573, 2.559, 5.926], [1.572, 0.595, 5.88], [4.718, 7.651, 5.908], [4.718, 5.688, 5.891], [4.718, 2.559, 5.926], [4.718, 0.595, 5.88], [4.717, 10.216, 7.668], [1.571, 10.216, 7.668], [4.717, 5.108, 7.686], [1.571, 5.108, 7.686], [1.573, 8.316, 7.741], [4.718, 8.316, 7.741], [1.571, 3.218, 7.776], [4.716, 3.218, 7.776], [6.289, 0.624, 8.53], [3.144, 0.624, 8.53], [3.144, 5.681, 8.571], [6.289, 5.681, 8.572], [6.291, 7.646, 8.669], [3.146, 7.646, 8.668], [6.289, 2.572, 8.732], [3.144, 2.572, 8.733], [6.287, 10.243, 10.273], [3.142, 10.242, 10.273], [3.141, 5.04, 10.325], [6.286, 5.04, 10.325], [3.148, 8.352, 10.486], [0.003, 8.353, 10.488], [6.285, 3.157, 10.636], [3.14, 3.158, 10.638], [1.57, 5.7, 11.233], [4.715, 5.7, 11.233], [4.714, 0.506, 11.27], [1.569, 0.506, 11.27], [1.579, 7.73, 11.51], [4.723, 7.73, 11.51], [1.569, 2.563, 12.057], [4.716, 2.563, 12.056], [0.016, 9.845, 12.956], [3.162, 9.85, 12.959], [0.023, 5.735, 13.028], [3.168, 5.735, 13.03], [1.587, 7.791, 14.3], [4.732, 7.791, 14.3], [1.591, 4.329, 14.533], [4.743, 4.329, 14.533], [4.745, 0.989, 14.557], [1.591, 0.989, 14.557], [3.167, 2.671, 15.994], [0.022, 2.671, 16.029], [3.163, 9.459, 16.104], [0.017, 9.457, 16.105], [0.017, 6.071, 16.121], [3.163, 6.07, 16.116], [4.738, 4.38, 17.678], [4.736, 0.95, 17.689], [4.736, 7.763, 17.67], [1.589, 4.38, 17.678], [1.589, 0.95, 17.689], [1.589, 7.763, 17.67], [3.162, 2.664, 19.186], [3.162, 9.466, 19.336], [3.162, 6.057, 19.33], [0.017, 2.663, 19.265], [0.017, 9.462, 19.34], [0.017, 6.063, 19.345], [4.742, 4.388, 20.828], [4.742, 0.932, 20.847], [4.738, 7.765, 20.931], [1.582, 4.388, 20.828], [1.582, 0.932, 20.847], [1.586, 7.765, 20.931]]}}], "notes_on_the_results": {"notes": ["the search could add or remove atoms at the chemical potentials given, as if from a reservoir, and the interface energy includes what that gained; had the two crystals been their only source, with pure elements left over or the alloy's proportions shifted, the same cells would give 1.86 J/m², or less if those elements reacted in turn"]}, "run_times": ["structure search with the learned potential PET-MAD (188 atoms): 1,167 s on 16 vCPUs (AMD EPYC).", "r²SCAN relaxation in our DFT code (188 atoms): 313 s on 16 vCPUs (AMD EPYC).", "r²SCAN single point in our DFT code (188 atoms): 1,288 s on 16 vCPUs (AMD EPYC)."]}